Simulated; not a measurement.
{"formula": "La2TeS2", "space_group": "P-3m1", "property": "relaxed structure and formation energy", "method": {"name": "r²SCAN+rVV10", "program": "dft", "known_error": "On compounds with a large volume per atom in our tests, it missed measured formation enthalpies by 0.06 eV per atom and volumes by 1.7% on average. Its competing phases and elements may have used one too. Put on one zero, their energies agreed within 0.13 meV per atom in nine of ten, but about one magnetic run in fifty ended in another state."}, "notes": ["A learned potential took the relaxation's first steps, and DFT finished it. No distortion of lower symmetry was looked for, except any that an order of spins or orbitals brings, so the crystal may be unstable against one.", "The values with spin–orbit coupling rest on a further run, with no atom moved. All the others leave it out.", "The hull is built from a list of measured and predicted phases of these elements, in the same method. Most of those were relaxed by a learned potential and then loosely by DFT, which in a few left the potential's cell as it was.", "The formation energy is relative to double hcp La, trigonal Te and orthorhombic S₈.", "The gap in r²SCAN+rVV10 is typically 20 to 30% too narrow, by our tests."], "structure": {"cell": {"a": 4.72, "c": 7.802}, "sites": [["La", "2d", "1/3", "2/3", 0.2658], ["Te", "1a", 0, 0, 0], ["S", "2d", "1/3", "2/3", 0.6365]], "relaxed_in": "r²SCAN+rVV10", "before_relaxation": {"source": "a guess, made by putting other elements into another crystal's structure, and relaxing or resizing it with learned potentials", "space_group": "P-3m1", "cell": {"a": 4.734, "c": 7.883}, "sites": [["La", "2d", "1/3", "2/3", 0.2669], ["Te", "1a", 0, 0, 0], ["S", "2d", "1/3", "2/3", 0.6359]]}}, "values": {"formation_energy_eV_per_atom": -2.344, "energy_above_hull_meV_per_atom": 0, "cohesive_energy_eV_per_atom": 5.77, "band_gap_eV": 2.12, "gap_is_direct": false, "least_direct_gap_eV": 2.45, "density_g_per_cm3": 5.18, "volume_Å3_per_atom": 30.11, "magnetic_order": "none", "formation_energy_with_spin_orbit_eV_per_atom": -2.342, "band_gap_with_spin_orbit_eV": 2.04, "least_direct_gap_with_spin_orbit_eV": 2.38, "dimensions_of_bonding": 3, "is_polar": false, "nearest_neighbours_Å": {"La–S": 2.83, "La–Te": 3.42}, "neighbours": {"La": "4 S (3 at 2.83 and 1 at 2.89 Å) and 3 Te at 3.42 Å", "Te": "6 La at 3.42 Å", "S": "4 La (3 at 2.83 and 1 at 2.89 Å)"}, "lowest_mixture_of_other_formulas": [{"formula": "La2S3", "space_group": "Pnma", "share_of_atoms": 0.667, "formation_energy_eV_per_atom": -2.538, "structure_is_from": "the Materials Project"}, {"formula": "La2Te3", "space_group": "Pnma", "share_of_atoms": 0.333, "formation_energy_eV_per_atom": -1.885, "structure_is_by_analogy": true}], "energy_above_that_mixture_meV_per_atom": -23}, "notes_on_the_results": {"notes": ["Through its 3 Te and 4 S, La shares edges with 12 La, and corners with 3 La.", "Learned potentials relaxed some other structures of this formula and put them higher, and DFT didn't calculate them. The nearest is in space group Immm, and is estimated to lie about 95 meV per atom higher.", "The relaxed crystal is itself among the listed phases, one built by analogy with a form of Nd₂TeS₂.", "No moments survive from a start with parallel spins.", "The band gap is indirect, from Γ to K. The least direct gap lies at Γ."]}, "run_times": {"relaxation_and_ground_state": ["The learned potential PET-MAD, first guess at the structure, which DFT may not use (5 atoms): 9 s on 4 vCPUs (AMD EPYC).", "r²SCAN+rVV10 single point, 3 runs (5 atoms): from 5 s (75 k-points) to 9 s (288 k-points) on 4 vCPUs (AMD EPYC), summing to 20 s.", "r²SCAN+rVV10 relaxation (5 atoms, 75 k-points, 5 steps): 6 s on 4 vCPUs (AMD EPYC).", "r²SCAN+rVV10 single point with band energies, 2 runs (5 atoms, 75 k-points): 6 s (bands at 7 k-points) and 8 s (bands at 69 k-points) on 4 vCPUs (AMD EPYC).", "r²SCAN+rVV10+SOC single point with band energies (5 atoms, 75 k-points, bands at 9 k-points): 9 s on 4 vCPUs (AMD EPYC).", "Together these used 3.9 vCPU-minutes."]}}